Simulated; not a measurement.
{"formula": "C14H4S12", "space_group": "P-1", "property": "Bader charges", "method": {"name": "r²SCAN+rVV10, with Bader's analysis of the density", "program": "our DFT code", "known_error": "In our tests on over 100 crystals, our DFT code's and VASP's mean charges of an element differed by 0.01 e in the median, and by about 0.3 e at most, in perchlorates, where our DFT code's match a calculation with all the electrons."}, "notes": ["Sites are numbered by element in the order of the structure's list, and are given only where an element's atoms differ by 0.05 e or more.", "A Bader charge is not an oxidation state: in a salt it's usually smaller, and in an alloy it also counts how the atoms share the space.", "Our own script averages the atoms' charges, and gives any maximum of the density on a bond between two like atoms of a non-metal or metalloid to those atoms."], "caution": "The crystal's structure or ground state is in some doubt; see the notes after the results.", "values": {"mean_charges_e": {"C": -0.25, "H": 0.12, "S": 0.25}, "charges_of_unlike_sites_e": {"C1": -0.3, "C2": -0.17, "C3": -0.17, "C4": -0.26, "C5": -0.27, "C6": -0.27, "C7": -0.27, "S1": 0.27, "S2": 0.28, "S3": 0.22, "S4": 0.21, "S5": 0.24, "S6": 0.25}, "mean_basin_volumes_Å3": {"C": 10.0, "H": 5.6, "S": 24.0}}, "structure": {"cell": {"a": 6.149, "b": 6.371, "c": 12.144, "alpha": 97.68, "beta": 103.71, "gamma": 97.61}, "sites": [["C", "2i", 0.0014, 0.0953, 0.4818], ["C", "2i", 0.228, 0.494, 0.9727], ["C", "2i", 0.2323, 0.3061, 1.0085], ["C", "2i", 0.2626, 0.9016, 0.3839], ["C", "2i", 0.3161, 0.3267, 0.7765], ["C", "2i", 0.3208, 0.1359, 0.8125], ["C", "2i", 0.4014, 0.8481, 0.3173], ["H", "2i", 0.2707, 0.2948, 0.0991], ["H", "2i", 0.2614, 0.6449, 0.0321], ["S", "2i", 0.1597, 0.7268, 0.4682], ["S", "2i", 0.166, 0.1507, 0.3875], ["S", "2i", 0.1682, 0.5193, 0.8264], ["S", "2i", 0.1818, 0.059, 0.9146], ["S", "2i", 0.4878, 0.0195, 0.2279], ["S", "2i", 0.4966, 0.5998, 0.3059]], "relaxed_in": "r²SCAN+rVV10", "starting_structure": "a measured one from the Crystallography Open Database"}, "ground_state": {"method": "r²SCAN+rVV10", "program": "our DFT code", "energy_above_hull_meV_per_atom": 365, "magnetic_order": "none"}, "notes_on_the_results": {"notes": ["The remaining notes are on the crystal's structure and ground state.", "In our tests on crystals of molecules, so narrow a gap in r²SCAN+rVV10 was typically 25 to 40% narrower than HSE06's, which may itself be too narrow."]}, "run_times": {"this_property": ["Our DFT code, r²SCAN+rVV10 single point with Bader charges (30 atoms, 108 k-points): 27 s on 16 vCPUs (AMD EPYC)."]}}